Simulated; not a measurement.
{"formula": "PbCeV2O8", "space_group": "I-4m2", "property": "elastic stiffness", "method": {"name": "r²SCAN, from the stresses under strains of about 1% with the atoms relaxed, at 0 K", "program": "dft", "known_error": "In our tests of r²SCAN on semiconductors and insulators without moments, the bulk modulus was typically 6% from the measured one (167 crystals), and the shear modulus 4%, mostly too high (57)."}, "notes": ["The constants are the independent ones, in Voigt's notation, with x along a and y in the plane of a and b.", "The first three moduli are a polycrystal's, as Hill's means of Reuss's and Voigt's bounds, and they give the sound speeds and the Debye temperature. The hydrostatic bulk modulus is a single crystal's, in the limit of zero pressure. The minimum conductivity is Cahill's estimate of what vibrations alone would carry in the same solid fully disordered, at high temperature, and isn't the crystal's.", "An elastically stable crystal can still have unstable vibrations.", "The values leave out spin–orbit coupling.", "The remaining notes are on the crystal's structure and ground state.", "With spin–orbit coupling a gap in r²SCAN is usually too narrow, so it needn't be nearer the real one than the gap without."], "caution": "Some of these results are doubtful; see the notes after them.", "values": {"bulk_modulus_GPa": 112, "shear_modulus_GPa": 34.1, "young_modulus_GPa": 93.0, "poisson_ratio": 0.36, "elastically_stable": true, "elastic_constants_GPa": {"C11": 185, "C12": 41.3, "C13": 76.6, "C33": 288, "C44": 32.5, "C66": 7.7}, "density_g_per_cm3": 5.48, "hydrostatic_bulk_modulus_GPa": 108, "bulk_modulus_bounds_GPa": [108, 116], "shear_modulus_bounds_GPa": [22.8, 45.5], "universal_anisotropy_index": 5.0, "bulk_over_shear_modulus": 3.28, "young_moduli_along_x_y_z_GPa": [162, 162, 236], "linear_compressibilities_along_x_y_z_per_TPa": [3.95, 3.95, 1.37], "longitudinal_sound_speed_km_per_s": 5.36, "transverse_sound_speed_km_per_s": 2.5, "mean_sound_speed_km_per_s": 2.81, "debye_temperature_K": 343, "minimum_lattice_thermal_conductivity_W_per_m_K": 0.97}, "structure": {"cell": {"a": 7.376, "c": 6.433}, "sites": [["Pb", "2a", 0, 0, 0], ["Ce", "2c", 0, 0.5, 0.25], ["V", "2b", 0, 0, 0.5], ["V", "2d", 0, 0.5, 0.75], ["O", "8i", 0.1876, 0, 0.6583], ["O", "8i", 0.3287, 0, 0.0709]], "relaxed_in": "r²SCAN", "starting_structure": "a calculated one, made by putting other elements into a structure from the Materials Project or the Crystallography Open Database and relaxing it with the learned potential PET-OMat"}, "ground_state": {"method": "r²SCAN", "program": "dft", "energy_above_hull_meV_per_atom": 0, "magnetic_order": "none"}, "notes_on_the_results": {"notes": ["The crystal is so anisotropic that its polycrystal's shear modulus, and what follows from that, is only a rough guide.", "The remaining notes are on the crystal's structure and ground state.", "At its size, the gap in r²SCAN is typically 20 to 40% too narrow, by our tests, and can be under half the real one."]}, "run_times": {"this_property": ["r²SCAN relaxation in a fixed cell for the elastic constants, 4 runs (12 atoms, 7×7×7 k-mesh): from 18 s (4 steps) to 64 s (6 steps) on 16 vCPUs, summing to 2.5 min."]}}